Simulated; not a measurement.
{"material": "Li(110) on Pt₂Si(101) (ThH₂ structure)", "family": "metal films on ceramics with which they would react", "design": {"metal": "Li(110)", "substrate": "Pt2Si(101)"}, "interface": "Li(110) on Pt₂Si(101) (ThH₂ structure)", "metal_structure": "bcc", "model": "A clean film on a clean face, at 0 K. It is strained to a common cell with at least six of its atoms to a layer, and never to a smaller one or a multiple of that, even where the two lattices match, so it usually meets the face at many different sites. The work of adhesion is the work to part them, or twice the metal's surface energy if that is less. The contact angle follows from it by the Young–Dupré equation.", "method": "r²SCAN+rVV10 with PAW at 450 eV, in the DFT code. The learned potential PET-MAD searched for the face's reconstruction and the film's placing, and DFT relaxed the lowest that it found, with the ceramic's lower half held and the film's outer layers rigid. There is no dipole correction. Each material's crystal and surface energy, and an insulator's band edges, were calculated once beforehand, and aren't among this design's timed runs.", "check_against_measurements": {"summary": "This method failed its check. On 45 pairs that would react, changes in the work of adhesion were 1.3 J/m² from those of liquid drops, mostly read at second hand, where 0.45 was allowed and predicting none gives 0.94. Under half of the large changes had the right sign. The drops' works were divided by 0.78, for temperature. A real drop lies on the products of its reaction, while this film lies on the unreacted crystal. The angle was not scored, and the height and any barrier are unchecked.", "properties": {}}, "caution": "Some of these results are doubtful; see the notes after them.", "work_of_adhesion_J_per_m2": 1.1, "work_to_part_J_per_m2": 2.67, "work_to_part_before_sides_relax_J_per_m2": 2.99, "work_to_part_by_PET_MAD_J_per_m2": 2.46, "given_back_as_sides_relax_J_per_m2": {"film": 0.23, "ceramic": 0.1}, "contact_angle_degrees": 0, "metal_surface_energy_J_per_m2": 0.55, "ceramic_surface_energy_mean_of_both_faces_J_per_m2": 1.71, "first_layer_above_highest_ceramic_atom_angstrom": 1.55, "first_layer_to_nearest_ceramic_atom": {"Li–Pt": {"least_angstrom": 2.6, "mean_angstrom": 2.64, "film_atoms": 8, "film_atoms_near_the_least": 8, "near_means_within_angstrom": 0.35}, "Li–Si": {"least_angstrom": 2.52, "mean_angstrom": 2.71, "film_atoms": 8, "film_atoms_near_the_least": 5, "near_means_within_angstrom": 0.35}}, "in_the_top_angstrom_of_a_cell_of_the_bare_face": "1 Pt and 1 Si", "area_angstrom2": 70.0, "film_principal_strains": [0.0246, 0.0011], "angle_as_laid_between_film_shortest_in_plane_bond_and_face_shortest_repeat_degrees": 35.9, "k_mesh": [4, 3, 1], "crystals": ["Pt₂Si is indexed in I4/mmm, with a = 3.935 Å, c = 5.933 Å, as DFT relaxed it. It started from the Crystallography Open Database's entry 1539010, which PET-MAD relaxed first."], "structure_relaxed_by_PET_MAD": {"cell_angstrom": [[-6.231, 3.444, 0.0], [-7.873, -6.887, 0.0], [0.0, 0.0, 27.842]], "elements": ["Pt", "Pt", "Pt", "Pt", "Pt", "Si", "Si", "Si", "Si", "Si", "Pt", "Pt", "Pt", "Pt", "Pt", "Pt", "Pt", "Pt", "Pt", "Pt", "Si", "Si", "Si", "Si", "Si", "Pt", "Pt", "Pt", "Pt", "Pt", "Pt", "Pt", "Pt", "Pt", "Pt", "Si", "Si", "Si", "Si", "Si", "Pt", "Pt", "Pt", "Pt", "Pt", "Li", "Li", "Li", "Li", "Li", "Li", "Li", "Li", "Li", "Li", "Li", "Li", "Li", "Li", "Li", "Li", "Li", "Li", "Li", "Li", "Li", "Li", "Li", "Li", "Li", "Li", "Li", "Li", "Li", "Li", "Li", "Li"], "positions_angstrom": [[-6.636, -0.83, 5.5], [-10.703, -0.83, 5.5], [-8.539, -4.274, 5.5], [-4.732, 2.613, 5.5], [-2.569, -0.83, 5.5], [-8.638, -1.97, 6.004], [-6.475, -5.414, 6.004], [-2.668, 1.473, 6.004], [-6.735, 1.473, 6.004], [-4.572, -1.97, 6.004], [-6.538, -3.131, 6.941], [-10.605, -3.131, 6.941], [-0.567, 0.312, 6.941], [-4.634, 0.312, 6.941], [-8.701, 0.312, 6.941], [-8.571, -2.007, 8.523], [-6.407, -5.451, 8.523], [-2.601, 1.436, 8.523], [-6.668, 1.436, 8.523], [-4.504, -2.007, 8.523], [-6.491, -3.156, 9.353], [-10.558, -3.156, 9.353], [-0.521, 0.288, 9.353], [-4.588, 0.288, 9.353], [-8.655, 0.288, 9.353], [-6.596, -0.851, 10.191], [-10.658, -0.849, 10.195], [-8.495, -4.293, 10.199], [-4.678, 2.585, 10.182], [-2.531, -0.855, 10.198], [-6.484, -3.15, 11.79], [-10.536, -3.148, 11.792], [-0.51, 0.274, 11.766], [-4.588, 0.27, 11.797], [-8.65, 0.286, 11.795], [-6.594, -0.874, 12.723], [-10.631, -0.833, 12.732], [-8.447, -4.322, 12.745], [-4.655, 2.569, 12.665], [-2.471, -0.879, 12.75], [-8.587, -2.016, 13.435], [-6.392, -5.474, 13.346], [-2.591, 1.432, 13.359], [-6.638, 1.439, 13.395], [-4.509, -1.982, 13.434], [-6.743, 3.747, 14.678], [-9.446, 3.045, 15.164], [-12.755, 0.284, 14.604], [-15.467, -0.514, 15.169], [-10.576, 5.776, 15.136], [-12.213, 3.04, 15.137], [-8.706, 0.3, 14.602], [-10.766, -1.699, 15.125], [-5.26, 3.013, 17.651], [-7.665, 1.596, 17.191], [-10.707, 0.699, 17.014], [-13.322, -1.062, 17.334], [-8.393, 4.668, 17.46], [-11.134, 3.486, 17.735], [-14.15, 1.866, 17.05], [-16.696, 0.743, 17.76], [-6.789, 3.832, 19.885], [-9.536, 2.541, 19.885], [-12.284, 1.249, 19.885], [-15.031, -0.042, 19.885], [-9.904, 5.554, 19.885], [-12.652, 4.262, 19.885], [-9.168, -0.473, 19.885], [-11.915, -1.764, 19.885], [-5.231, 2.971, 22.342], [-7.979, 1.68, 22.342], [-10.726, 0.388, 22.342], [-13.473, -0.903, 22.342], [-8.347, 4.693, 22.342], [-11.094, 3.402, 22.342], [-13.841, 2.11, 22.342], [-16.588, 0.819, 22.342]]}, "structure_relaxed_by_DFT": {"cell_angstrom": [[-6.231, 3.444, 0.0], [-7.873, -6.887, 0.0], [0.0, 0.0, 27.842]], "elements": ["Pt", "Pt", "Pt", "Pt", "Pt", "Si", "Si", "Si", "Si", "Si", "Pt", "Pt", "Pt", "Pt", "Pt", "Pt", "Pt", "Pt", "Pt", "Pt", "Si", "Si", "Si", "Si", "Si", "Pt", "Pt", "Pt", "Pt", "Pt", "Pt", "Pt", "Pt", "Pt", "Pt", "Si", "Si", "Si", "Si", "Si", "Pt", "Pt", "Pt", "Pt", "Pt", "Li", "Li", "Li", "Li", "Li", "Li", "Li", "Li", "Li", "Li", "Li", "Li", "Li", "Li", "Li", "Li", "Li", "Li", "Li", "Li", "Li", "Li", "Li", "Li", "Li", "Li", "Li", "Li", "Li", "Li", "Li", "Li"], "positions_angstrom": [[-6.636, -0.83, 5.5], [-10.703, -0.83, 5.5], [-8.539, -4.274, 5.5], [-4.732, 2.613, 5.5], [-2.569, -0.83, 5.5], [-8.638, -1.97, 6.004], [-6.475, -5.414, 6.004], [-2.668, 1.473, 6.004], [-6.735, 1.473, 6.004], [-4.572, -1.97, 6.004], [-6.538, -3.131, 6.941], [-10.605, -3.131, 6.941], [-0.567, 0.312, 6.941], [-4.634, 0.312, 6.941], [-8.701, 0.312, 6.941], [-8.571, -2.007, 8.523], [-6.407, -5.451, 8.523], [-2.601, 1.436, 8.523], [-6.668, 1.436, 8.523], [-4.504, -2.007, 8.523], [-6.491, -3.156, 9.353], [-10.558, -3.156, 9.353], [-0.521, 0.288, 9.353], [-4.588, 0.288, 9.353], [-8.655, 0.288, 9.353], [-6.588, -0.861, 10.182], [-10.65, -0.852, 10.184], [-8.482, -4.3, 10.19], [-4.671, 2.58, 10.166], [-2.516, -0.862, 10.19], [-6.467, -3.168, 11.781], [-10.521, -3.159, 11.766], [-0.482, 0.266, 11.758], [-4.566, 0.261, 11.766], [-8.632, 0.277, 11.782], [-6.574, -0.891, 12.702], [-10.615, -0.844, 12.707], [-8.417, -4.351, 12.731], [-4.631, 2.561, 12.639], [-2.436, -0.888, 12.733], [-8.569, -2.041, 13.392], [-6.351, -5.493, 13.365], [-2.569, 1.42, 13.334], [-6.6, 1.413, 13.37], [-4.474, -1.986, 13.396], [-6.731, 3.726, 14.677], [-9.419, 3.033, 15.161], [-12.73, 0.29, 14.602], [-15.444, -0.52, 15.164], [-10.53, 5.806, 15.13], [-12.174, 3.039, 15.126], [-8.671, 0.286, 14.601], [-10.715, -1.659, 15.133], [-5.258, 3.004, 17.626], [-7.688, 1.574, 17.229], [-10.677, 0.686, 17.075], [-13.301, -1.087, 17.298], [-8.392, 4.669, 17.454], [-11.116, 3.5, 17.71], [-14.108, 1.864, 17.102], [-16.684, 0.737, 17.726], [-6.796, 3.834, 19.849], [-9.543, 2.543, 19.849], [-12.291, 1.252, 19.849], [-15.038, -0.04, 19.849], [-9.912, 5.556, 19.849], [-12.659, 4.265, 19.849], [-9.175, -0.47, 19.849], [-11.922, -1.761, 19.849], [-5.238, 2.974, 22.306], [-7.986, 1.682, 22.306], [-10.733, 0.391, 22.306], [-13.48, -0.9, 22.306], [-8.354, 4.695, 22.306], [-11.101, 3.404, 22.306], [-13.848, 2.113, 22.306], [-16.596, 0.821, 22.306]]}, "work_of_adhesion_is_capped": "The calculated work to part is larger than the metal's own work of cohesion, so the work of adhesion is the latter. The work to part is the interface's, and a margin of under about 0.1 J/m² doesn't settle which would break first.", "notes_on_the_results": {"warnings": ["The first layer's atoms have moved sideways against one another by 0.9 Å in rms, so that layer has turned or rearranged under the rest of the film, and the results are for that structure. In PET-MAD this placing takes 2.46 J/m² to part, against a median of 2.46 for all 16.", "By PET-MAD's energies of known phases, these two would react, by 0.21 eV an atom. This is their contact before any new phase has grown."]}, "run_times": ["search of a film's placings with PET-MAD (77 atoms): 67 s on 16 vCPUs (Intel Xeon).", "r²SCAN+rVV10 relaxation of a slab, 5 runs (32 to 77 atoms): 18 to 179 s each on 16 vCPUs (AMD EPYC)."]}